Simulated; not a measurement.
{"formula": "LiInCr4O8", "space_group": "F-43m", "property": "a calculation that gave no result", "of": {"calculation": "magnetocrystalline anisotropy", "settings": {"functional": "r2SCAN", "self-consistent": false}}, "method": {"name": "magnetocrystalline anisotropy, for the crystal as relaxed in r²SCAN+U (U = 1 eV on Cr)", "program": "dft"}, "notes": ["The remaining notes are on the crystal's structure and ground state.", "In our tests on oxides, the gap in r²SCAN with a U missed measured ones by 0.5 eV on average, and was about as often too wide as too narrow.", "r²SCAN+U can choose the wrong magnetic order, or give one to a crystal that really has none."], "caution": "The crystal's structure or ground state is in some doubt; see the notes after the results.", "structure": {"cell": {"a": 8.432}, "sites": [["Li", "4a", 0, 0, 0], ["In", "4c", 0.25, 0.25, 0.25], ["Cr", "16e", 0.6285, 0.6285, 0.6285], ["O", "16e", 0.3896, 0.3896, 0.3896], ["O", "16e", 0.8623, 0.8623, 0.8623]], "relaxed_in": "r²SCAN+U (U = 1 eV on Cr)", "starting_structure": "a calculated one, made by putting other elements into a structure from the Materials Project or the Crystallography Open Database and relaxing it with the learned potential PET-OMat"}, "ground_state": {"method": "r²SCAN+U", "program": "dft", "energy_above_hull_meV_per_atom": 0, "magnetic_order": "antiferromagnetic"}, "notes_on_the_results": {"notes": ["The anisotropy is not settled, since the spins' response to spin–orbit coupling comes out unstable. An unstable response may be the method's fault, or the calculated collinear order may be no minimum.", "The remaining notes are on the crystal's structure and ground state.", "In its magnetic order, a distortion strains the crystal by up to 0.5% and shifts atoms by up to 0.02 Å, which is averaged out in the structure that is given."]}, "run_times": {"this_calculation": ["r²SCAN single point with force-theorem magnetic anisotropy, stopped by an error, 3 runs (28 atoms, 32 k-points, spin-polarised): 32 s to 1.8 min each on 16 vCPUs, summing to 3.5 min."]}}